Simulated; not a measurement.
{"formula": "LiFe(AsO4)(OH)", "space_group": "P-1", "property": "relaxed structure and formation energy", "method": {"name": "r²SCAN+U (U = 2.5 eV on Fe)", "program": "dft", "known_error": "On oxides and halides with a U in our tests, it missed measured formation enthalpies by 0.03 eV per atom and volumes by 1% on average. Its competing phases and elements may have used any of our builds. Put on one zero, their energies agreed within 0.13 meV per atom in nine of ten, but about one magnetic run in fifty ended in another state."}, "notes": ["The hull is built from a list of measured and predicted phases of these elements, in the same method. Most of those were relaxed by a learned potential and then loosely by DFT, which in a few left the potential's cell as it was.", "The energies of the metals with a U, and of O₂, F₂ and Cl₂, each have a shift that is fitted to measured formation enthalpies.", "A label such as Fe1 counts that element's sites, in the structure's order.", "Our list of phases has no other structure of this formula, so none was compared.", "Its gap is called direct or indirect in the zone of the magnetic cell, which is twice as large as the crystal's primitive cell and folds its bands.", "In our tests on oxides, the gap in r²SCAN with a U missed measured ones by 0.5 eV on average, and was about as often too wide as too narrow.", "r²SCAN+U can choose the wrong magnetic order, or give one to a crystal that really has none."], "values": {"formation_energy_eV_per_atom": -1.692, "energy_above_hull_meV_per_atom": 0, "band_gap_eV": 2.97, "gap_is_direct": false, "least_direct_gap_eV": 2.98, "density_g_per_cm3": 3.87, "volume_Å3_per_atom": 10.43, "magnetic_order": "antiferromagnetic", "kind_of_order_is_decided_in_this_method": true, "net_moment_μB_per_formula_unit": 0.0, "dimensions_of_bonding": 3, "is_polar": false, "nearest_neighbours_Å": {"H–O": 0.98, "As–O": 1.68, "Fe–O": 1.94, "Li–O": 2.0}, "neighbours": {"Li": "5 O at 2.00 to 2.34 Å", "Fe1 and Fe2": "6 O at 1.94 to 2.06 Å [FeO₆ octahedron, angles 84 to 96°]", "H": "1 O at 0.98 Å, facing 1 O at 2.02 Å (O–H···O 158°)", "As": "4 O (2 at 1.68 and 2 at 1.69 Å) [AsO₄ tetrahedron, angles 102 to 114°]", "O1": "1 H at 0.98 Å, 1 Li at 2.00 Å and 2 Fe at 2.04 and 2.05 Å", "O2": "1 As at 1.69 Å, 2 Li at 2.00 and 2.12 Å and 1 Fe at 2.06 Å", "O3": "1 As at 1.68 Å, 1 Fe at 1.94 Å (As–O–Fe 141°) and 1 Li at 2.34 Å", "O4": "1 As at 1.68 Å and 1 Fe at 2.03 Å (As–O–Fe 136°)", "O5": "1 As at 1.69 Å, 1 Fe at 2.01 Å and 1 Li at 2.06 Å"}, "shortest_distances_of_other_pairs_Å": {"Li–Li": 2.83, "Li–Fe": 3.0, "Fe–Fe": 3.73}, "lowest_mixture_of_other_formulas": [{"formula": "LiFeAs2O7", "space_group": "C2", "share_of_atoms": 0.407, "formation_energy_eV_per_atom": -1.677, "structure_is_from": "the Materials Project"}, {"formula": "FeO(OH)", "space_group": "Pnma", "share_of_atoms": 0.247, "formation_energy_eV_per_atom": -1.488, "structure_is_from": "the Materials Project"}, {"formula": "Li3AsO4", "space_group": "Pmn2_1", "share_of_atoms": 0.198, "formation_energy_eV_per_atom": -2.161, "structure_is_from": "the Materials Project"}, {"formula": "FeAsO4·2H2O", "space_group": "Pbca", "share_of_atoms": 0.148, "formation_energy_eV_per_atom": -1.339}], "energy_above_that_mixture_meV_per_atom": -16}, "measured": ["Measured at 120 K: a = 5.265 Å, b = 5.484 Å, c = 7.393 Å, α = 110.67°, β = 105.32° and γ = 98.16° (Wiggin et al., Dalton Transactions, 2007; COD 7005536). The relaxed volume is 1.0% larger. In the measured cell, the relaxed fractional coordinates put every atom but H within 0.04 Å of its measured place, and every H within 0.18 Å. A measured place of H is often rough, above all where it was found with X-rays, which hardly see H and put it too near the atom that it is bonded to.", "Measured: volume 10.33 Å³/atom (120 K, diffraction)."], "structure": {"cell": {"a": 5.272, "b": 5.504, "c": 7.42, "alpha": 110.63, "beta": 105.22, "gamma": 98.15}, "sites": [["Li", "2i", 0.0682, 0.4422, 0.8199], ["Fe", "1a", 0, 0, 0], ["Fe", "1h", 0.5, 0.5, 0.5], ["H", "2i", 0.0084, 0.2757, 0.3527], ["As", "2i", 0.4501, 0.1346, 0.7672], ["O", "2i", 0.1242, 0.3153, 0.2781], ["O", "2i", 0.2084, 0.7647, 0.1124], ["O", "2i", 0.3023, 0.1752, 0.9477], ["O", "2i", 0.3383, 0.8164, 0.589], ["O", "2i", 0.3399, 0.3489, 0.6674]], "relaxed_in": "r²SCAN+U (U = 2.5 eV on Fe)", "before_relaxation": {"source": "a measured one from the Crystallography Open Database", "space_group": "P-1", "cell": {"a": 5.265, "b": 5.484, "c": 7.393, "alpha": 110.67, "beta": 105.32, "gamma": 98.16}, "sites": [["Li", "2i", 0.0623, 0.4372, 0.8152], ["Fe", "1a", 0, 0, 0], ["Fe", "1h", 0.5, 0.5, 0.5], ["H", "2i", 0.021, 0.273, 0.333], ["As", "2i", 0.4498, 0.1334, 0.7674], ["O", "2i", 0.1273, 0.3162, 0.2791], ["O", "2i", 0.2088, 0.7667, 0.1124], ["O", "2i", 0.3014, 0.1744, 0.948], ["O", "2i", 0.3377, 0.8139, 0.5884], ["O", "2i", 0.3415, 0.3484, 0.667]]}}, "notes_on_the_results": {"notes": ["DFT reaches this structure both by itself and after a learned potential has taken the relaxation's first steps. No distortion of lower symmetry was looked for, except any that an order of spins or orbitals brings, so the crystal may be unstable against one.", "Through its 5 O, Li shares edges with 1 Li, 2 Fe and 1 As, and corners with 2 Fe and 2 As. Through its 6 O, Fe1 shares edges with 4 Li, and corners with 2 Fe (Fe–O–Fe 132°) and 4 As. Through its 6 O, Fe2 shares corners with 4 Li, 2 Fe (Fe–O–Fe 132°) and 4 As. Through its 4 O, As shares an edge with 1 Li, and corners with 2 Li and 4 Fe.", "The formation energy is relative to bcc Li, Fe's fitted energy, H₂ molecules, black As (not its usual form) and O₂'s fitted energy.", "The relaxed crystal is itself among the listed phases, and the Materials Project or the COD lists a sample in its space group.", "Occupations of the d shells' natural orbitals, out of 1 for each spin, with U = 2.5 eV on Fe: Fe1, majority 1.00 × 3, 0.99 × 2 and minority 0.26, 0.23, 0.10, 0.08, 0.07; Fe2, majority 1.00 × 3, 0.99 × 2 and minority 0.25, 0.23, 0.09, 0.07, 0.06."]}, "run_times": {"relaxation_and_ground_state": ["r²SCAN+U single point, 20 runs (spin-polarised): from 6 s (18 atoms, 64 k-points, light settings) to 41 s (36 atoms, 120 k-points) on 16 vCPUs (AMD EPYC), summing to 3.8 min.", "r²SCAN+U single point (18 atoms, 48 k-points, light settings): 15 s on 4 vCPUs (AMD EPYC).", "r²SCAN+U relaxation, 4 runs (spin-polarised): from 10 s (18 atoms, 48 k-points, 5 steps) to 18 s (36 atoms, 36 k-points, 5 steps) on 16 vCPUs (AMD EPYC), summing to 54 s.", "r²SCAN+U single point with band energies, 3 runs (36 atoms, 120 k-points, spin-polarised): from 39 s (bands at 30 k-points) to 61 s (bands at 118 k-points) on 16 vCPUs (AMD EPYC), summing to 2.4 min.", "Together these used 1.9 vCPU-hours."]}}